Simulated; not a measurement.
{"film": "amorphous In–Ga–Zn oxide (In:Ga:Zn = 10:1:1)", "defect": "one or two trapped holes", "series": "Trapped holes in amorphous In–Ga–Zn oxide (In:Ga:Zn = 10:1:1), from site to site", "method": "Plane-wave PAW DFT in our DFT code, at the one k-point (¼, ¼, ¼) and at the film's own fixed lattice. r²SCAN found the structures, with the middle of a smooth cutoff at 330 eV in the searches and then at 540 eV. HSE06, DD-PBE0 and HISS are single points at those structures, at 510 eV. DD-PBE0 has 1/ε∞ = 0.25 of exact exchange, by the film's calculated ε∞, and HISS is a double range-separated hybrid. An even number of electrons was relaxed without spin, and then tested for a lower magnetic state in r²SCAN, but not in the hybrids. \"HSE06, relaxed\" is no single point, but has each structure converged again in HSE06. At each charge DFT relaxed starting structures about the site. Where a first round of those gave a form of the wanted sort, with an even number of electrons, a learned potential proposed more. The lowest form of that sort was taken, which needn't be the lowest in the cell. Where hops were searched, it then settled, step by step, into any lower minimum that it reaches with its charge kept, either over less than 0.2 eV or, if that minimum is no hop away, by a way no higher than its lowest hop. The film wasn't annealed about it. No atom comes or goes, and charge 0 is the perfect film. At +2 two O are bonded, as a peroxide. The first starts lay within about 3.5 Å of the chosen O, and were followed wherever they relaxed to. At +1 one hole is trapped, within 4.2 Å of the chosen O, and may lie on other atoms. A single hole counts as trapped if two atoms have at least 0.45 of its spin in r²SCAN, by Hirshfeld's moments. r²SCAN tends to spread a hole, and to distort the film too little about it. It may find none where a hybrid would, and the hybrids' single points may bind one too weakly. That, or a missed form, would make the correlation energy U too low. So a hole was also relaxed in HSE06 directly, with the metals pushed back from one O near the defect, and the spin set there. It began from r²SCAN's lowest minimum, or from the form with no hole, and r²SCAN's starts may include its result. In \"HSE06, relaxed\", levels and comparisons between sites take the lower of the two forms, unless that hole went over 4.2 Å away. Where it's over 0.1 eV the lower, those comparisons leave out the other methods' values that involve this charge, as a film's means always do. They leave out those values in every method where HSE06's hole didn't stay at the defect, and r²SCAN's lies over 0.2 eV above one that spread or went elsewhere. A formation energy has the Fermi level at the same method's conduction edge and has Kumagai and Oba's correction for a charge's images. A level (q/q′) is the Fermi level at which those charges' lowest forms tie. Unless they say otherwise, levels are counted from the same method's conduction edge in the perfect cell, with its atoms at rest, so a positive one is in the band. The valence edge is that cell's highest filled level, and a level under it means that the holes would rather be in the band. Two charges' forms may lie at different places, and what is calculated from both then includes the energy of that move. The edges are from a 2×2×2 mesh through Γ. Electrons that spread over more than a quarter of the atoms are the band's, and give no value. Atoms' charges and spins, lengths and harmonic wavenumbers are r²SCAN's, the last with all but the defect's own atoms held. A free energy adds the ideal gases, those atoms' modes and an O₂'s spin states, less the chosen O's three modes for each O of the film that those atoms include or replace, and no other change in the film's vibrations or edges. To see whether the glass itself had relaxed, each of r²SCAN's forms was undone and relaxed, which can miss a gain. A form one hop away wasn't, and may include one. It's the end of a hop that was recorded, and others may end lower. In, Ga and Zn count as bonded to O, F or N within 2.65, 2.35 and 2.5 Å, and to Cl within 0.35 more. Two anions are bonded within 2.1 Å, or 2.3 with Cl. A metal's count of O leaves out an added O₂. Its bond to O is broken or made if it passes that length by 0.15 Å on both sides. Coordinates are in Å from the middle of the defect's anions, or from the O that has most of a lone hole, as are a form's distances to the chosen site and to other forms. The film's change leaves out any atom that is added or taken out, with its bonds.", "film's_making": "The film is modelled by 7 cubic, periodic and stoichiometric cells of 177 atoms, with no surface and no hydrogen of their own. A learned potential cooled each from a melt, at 30 K/ps from 1,900 to 700 K, at no pressure. Most compositions were cooled more slowly, but those like this one then tend to crystallise. 1 more of this film's cells was dropped for beginning to crystallise. r²SCAN relaxed the cells to zero pressure, though a cube keeps a shear stress of about 1 GPa, and aged them: it put a vacancy (neutral, and +2) or a proton at each O, or a hydride beside each metal atom, relaxed, undid that and relaxed again, and kept any form that was over 0.04 eV lower with no O–O or metal–metal bond. A wider search can still find lower ones. A sputtered or ALD film isn't made so, and its structure may differ.", "known_errors": "At 30 sites of ten such defects in three compositions, r²SCAN's search was repeated with up to twice the starts and other random shakes. Of their 55 forms, 51 kept their energy within 0.05 eV. The other four differed by 0.3 to 0.5 eV (20 to 35% of r²SCAN's mean gap), two each way, so a search can miss a lower form. In cells four times as large, relaxed again in r²SCAN at the lower cutoff and with no new search, 55 formation energies moved by 0.13 eV, and 39 levels by 0.12 (root mean squares; both about 9% of that gap). Those of charged added O, of two holes and of two trapped electrons moved by up to 0.5. One lone hole spread further there. At the same structures, 16 r²SCAN levels differed in VASP by 0.04 eV, and 47 formation energies by 0.08 (root mean squares; 3 and 6% of that gap). From each method's conduction edge, 27 two-electron levels of added O, and of N, F or Cl in an O's place, lay on average 0.60 eV higher in r²SCAN than in the RPA with G₀W₀'s edge, and 0.42 higher in HSE06 (20 and 14% of G₀W₀'s gap). DD-PBE0's and HISS's differed from the RPA's by 2 and 4% of it (root mean squares).", "lab_check": "No energy or level of this defect in an amorphous film was compared with a measurement, so those and their trends with composition are unchecked. We found no sound measured energy of a peroxide of In, Ga or Zn. In crystals, the enthalpies of making Li₂O₂, SrO₂ and BaO₂ from their metals' oxides and O₂ were compared with measured ones, at 298 K and with r²SCAN's harmonic modes. HSE06's were too high by 0.29 eV for each added O (a root mean square; 49% of their size), which misses our bar of 0.2 eV, DD-PBE0's by 49%, HISS's by 41% and r²SCAN's by 27%. HSE06's changes between metals were off by 17% of the measured changes, within our bar of 50%. In crystalline β-Ga₂O₃ a spin resonance is put down to a hole that traps itself on one O, though that is disputed. r²SCAN's search found none there, which is a miss. HSE06's direct relaxation was added after that, and so doesn't count, but traps one, with its level 0.14 eV (3% of the gap) over the valence edge. HSE06's gap of amorphous InGaZnO₄ is 21% under measured ones, and DD-PBE0's and HISS's are 8 to 9% over.", "cell": {"atoms": "In60 Ga6 Zn6 O105", "side_Å": 13.31, "film's_density_g/cm³": 6.57}, "site": "cell 2, site 172, an O that was chosen for having the largest share of its cell's highest filled level in r²SCAN", "that_O_in_the_perfect_film": {"its_metals_(and_how_many_O_each_has)": "Zn at 1.99 Å (5 O), In at 2.00 Å (5 O), In at 2.05 Å (5 O)", "Bader_charge_e": -1.26, "electron's_potential_energy_over_the_mean_at_O_eV": 0.25, "atoms_within_3.5_Å_of_it_xyz": "O 0.00 0.00 0.00; Zn -1.62 -1.01 0.56; In 1.71 -0.79 -0.68; In -0.89 1.55 -1.01; O -2.36 -0.13 -1.30; O -2.21 0.38 1.80; O 0.05 2.83 0.56; In -0.52 1.62 2.42; O -0.95 -2.76 0.95; O 1.37 0.76 2.65; O 2.41 0.93 -1.76; O 2.97 -0.91 1.03; O 1.86 -2.90 -0.41"}, "cell's_gap_eV": {"r²SCAN": 1.1, "HSE06": 2.11, "DD-PBE0": 2.8, "HISS": 3.0, "HSE06, relaxed": 2.17}, "calculated_static_permittivity_in_the_correction": 14.6, "charges": [{"charge": "+2", "starting_structures": "48, of which 5 shared their charge with a band, or had no bond to hold it", "it_is": "a peroxide ion", "bonds": ["O–O at 1.466 Å"], "its_anions": [{"atom": "O", "its_metals_(and_how_many_O_each_has)": "Ga at 1.91 Å (4 O), In at 2.27 Å (6 O)", "Bader_charge_e": -0.71}, {"atom": "O", "its_metals_(and_how_many_O_each_has)": "In at 2.11 Å (5 O), In at 2.24 Å (5 O)", "Bader_charge_e": -0.66}], "from_the_chosen_site_Å": 2.63, "film's_change": {"furthest_move": "O by 1.92 Å", "move_over_0.5_Å": "6 O and 3 In", "bonds_broken": "7 In–O and 2 Zn–O", "bonds_made": "4 In–O"}, "atoms_within_3.5_Å_xyz": "O 0.50 0.26 -0.47; O -0.50 -0.26 0.47; Ga 0.93 -1.00 -1.84; In -0.40 -2.33 0.86; In -2.60 0.53 0.36; In 2.06 1.70 0.32; O 0.04 -2.51 -1.29; O -2.02 1.45 -1.40; O 1.16 1.91 2.18; O -1.85 1.61 2.07; O 3.22 -0.17 1.07; O 0.24 -0.34 -3.39; O 1.01 -2.20 2.47; O 2.73 -1.22 -1.82", "its_own_atoms'_wavenumbers_cm⁻¹": [897, 534, 478, 295, 225, 211], "formation_energy_eV": {"r²SCAN": 2.4, "HSE06": 2.54, "DD-PBE0": 3.15, "HISS": 3.38, "HSE06, relaxed": 2.57}, "of_which_the_images'_correction_in_r²SCAN_eV": 0.24}, {"charge": "+1", "starting_structures": "11, of which 9 spread the hole over many atoms", "atoms_with_at_least_0.1_of_the_hole's_spin": [{"atom": "O", "its_metals_(and_how_many_O_each_has)": "Zn at 1.96 Å (5 O), Zn at 2.12 Å (4 O), In at 2.30 Å (5 O), In at 2.36 Å (6 O)", "Bader_charge_e": -0.98, "spin": 0.54}, {"atom": "O", "its_metals_(and_how_many_O_each_has)": "Zn at 1.96 Å (4 O), In at 2.08 Å (5 O), In at 2.13 Å (6 O), In at 2.40 Å (6 O)", "Bader_charge_e": -1.2, "spin": 0.13, "from_the_first_Å": 2.58}], "from_the_chosen_site_Å": 3.05, "film's_change": {"furthest_move": "O by 0.54 Å", "move_over_0.5_Å": "1 O", "bonds_broken": "1 In–O"}, "atoms_within_3.5_Å_xyz": "O 0.00 0.00 0.00; Zn -0.76 1.75 -0.45; Zn -1.89 -0.88 -0.38; In 1.25 -1.52 -1.19; In 0.09 -1.13 2.07; O -0.75 -1.81 -1.67; O 0.87 0.86 2.46; O 1.32 -2.29 0.75; O -1.82 -1.83 1.30; O -2.83 0.75 -0.11; O 0.92 2.71 -0.94; O 2.81 -0.16 -1.36; O -1.28 3.12 0.83", "formation_energy_eV": {"r²SCAN": 1.23, "HSE06": 1.64, "DD-PBE0": 1.95, "HISS": 2.11, "HSE06, relaxed": 1.61}, "of_which_the_images'_correction_in_r²SCAN_eV": 0.09, "the_hole_as_it_relaxed_in_HSE06_directly,_with_that_method's_lengths_and_spins": {"atoms_with_at_least_0.1_of_the_hole's_spin": [{"atom": "O", "its_metals_(and_how_many_O_each_has)": "Zn at 2.01 Å (5 O), Zn at 2.23 Å (4 O), In at 2.31 Å (5 O), In at 2.42 Å (6 O)", "spin": 0.75}, {"atom": "O", "its_metals_(and_how_many_O_each_has)": "Zn at 1.96 Å (4 O), In at 2.07 Å (5 O), In at 2.13 Å (6 O), In at 2.45 Å (6 O)", "spin": 0.1, "from_the_first_Å": 2.58}], "from_the_chosen_site_Å": 3.02, "from_the_other_charges'_forms_Å": {"+2": 5.3}, "film's_change": {"furthest_move": "O by 0.58 Å", "move_over_0.5_Å": "1 O", "bonds_broken": "1 In–O"}, "formation_energy_eV": {"HSE06, relaxed": 1.62}}}], "between_the_charges'_forms_in_r²SCAN_Å": {"+2 and +1": 5.4}, "levels_from_the_conduction_edge_eV": {"(+2/0)": {"r²SCAN": -1.2, "HSE06": -1.27, "DD-PBE0": -1.57, "HISS": -1.69, "HSE06, relaxed": -1.29}, "(+2/+1)": {"r²SCAN": -1.17, "HSE06": -0.9, "DD-PBE0": -1.2, "HISS": -1.27, "HSE06, relaxed": -0.96}, "(+1/0)": {"r²SCAN": -1.23, "HSE06": -1.64, "DD-PBE0": -1.95, "HISS": -2.11, "HSE06, relaxed": -1.61}}, "those_levels_over_the_valence_edge_eV": {"(+2/0)": {"r²SCAN": -0.1, "HSE06": 0.84, "DD-PBE0": 1.22, "HISS": 1.31, "HSE06, relaxed": 0.89}, "(+2/+1)": {"r²SCAN": -0.07, "HSE06": 1.21, "DD-PBE0": 1.6, "HISS": 1.73, "HSE06, relaxed": 1.22}, "(+1/0)": {"r²SCAN": -0.13, "HSE06": 0.47, "DD-PBE0": 0.85, "HISS": 0.89, "HSE06, relaxed": 0.56}}, "correlation_energy_U,_the_second_electron's_level_less_the_first's_eV": {"r²SCAN": -0.06, "HSE06": -0.74, "DD-PBE0": -0.75, "HISS": -0.84, "HSE06, relaxed": -0.66}, "notes": ["At charge +2, the film doesn't go back once the defect is undone, but in r²SCAN stays 0.17 eV over where it began.", "At charge +1, r²SCAN's search also reached a form that is 0.10 eV lower, but isn't counted, as it spreads its hole over many atoms.", "In r²SCAN the level (+2/0) is under the valence edge, so that charge's holes would rather be in the band.", "In r²SCAN the level (+2/+1) is under the valence edge, so that charge's holes would rather be in the band.", "In r²SCAN the level (+1/0) is under the valence edge, so that charge's holes would rather be in the band."], "note_on_the_runs": "A run of rough relaxations has up to four, with the time of all and the steps of the longest.", "run_times": ["rough r²SCAN relaxations of a search, in our DFT code, 32 runs (177 atoms): 173 to 2,062 s each on 4 vCPUs (AMD EPYC, Intel Xeon).", "relaxations with a learned potential, and not DFT (177 atoms): 8 s on one shared H100.", "r²SCAN relaxation and single point, in our DFT code, 4 runs (177 atoms): 199 to 406 s each on 8 vCPUs (AMD EPYC, Intel Xeon).", "single points in HSE06, DD-PBE0, HISS, with the search for lower states, in our DFT code, 2 runs (177 atoms): 48 to 194 s each on one H100.", "HSE06 relaxation and single point, in our DFT code, 3 runs (177 atoms): 37 to 102 s each on one H100.", "r²SCAN force constants by finite differences, in our DFT code, 2 runs (177 atoms): 263 to 641 s each on 8 vCPUs (AMD EPYC).", "rough r²SCAN relaxations of a search, in our DFT code (177 atoms): 32 s on 8 vCPUs (AMD EPYC).", "single points in HSE06, DD-PBE0, HISS, with the search for lower states, in our DFT code (177 atoms): 40 s on one H200.", "HSE06 relaxation and single point, in our DFT code (177 atoms): 27 s on one H200.", "single points in r²SCAN, HSE06, DD-PBE0, HISS, with the search for lower states, in our DFT code (177 atoms): 156 s on one H200.", "single points in HSE06, with the search for lower states, in our DFT code (177 atoms): 43 s on one H200."]}